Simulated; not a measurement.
{"film": "amorphous InGaZnO₄", "defect": "one added H", "method": "Plane-wave PAW DFT in VASP 6.6.1, with the potentials In_d, Ga_d_GW, Zn, O and H, at 450 eV, in a periodic amorphous cell of about 72 metal atoms, made self-consistent at the one k-point (¼, ¼, ¼). Each run begins with a rough one in PBEsol, which in a charged cell gives a BRMIX warning, as it starts from neutral atoms. Every run is a single point at a structure that r²SCAN relaxed in our DFT code, in a cell that a learned potential had quenched. A defect's structure is a minimum from a search about one site. It needn't be the lowest there, nor its charge the stable one. The cell has one defect for about 100 O, and a uniform background cancels any charge. Its O are matched to the perfect film's by the least movement, which also names any vacant site, and a distance from the defect is from the nearest of that site and its H. r²SCAN and LAK are meta-GGAs, and HSE06 is a screened hybrid. A quadrupole coupling, as NMR sees it, is C_Q = eQV_zz/h, where V_zz is the largest principal value in size of the electric field gradient at the nucleus, with the atoms at rest and no spin. η is that tensor's asymmetry, from 0 to 1, and near 1 the sign of C_Q means little. Q is 2.85783 for ²H, −25.58 for ¹⁷O, 772 for ¹¹⁵In, 107 for ⁷¹Ga and 122 for ⁶⁷Zn, in mb (Pyykkö, Mol. Phys. 116, 1328, 2018), the last good to 8%. The cores are frozen, so their polarisation is left out. The atoms described are any H, any hydroxyl's O, the nearest metal to any H on metal and, where electrons are trapped, the nearby metal or pair of metals whose spheres gain most s electrons in r²SCAN. Beside an H, those must also match the metals that hold the electrons in our DFT code. If that leaves no O or no metal, the most changed one is added, which is that within 4 Å whose 1s level the defect moves most, up or down. In, Ga and Zn count as bonded to O within 2.65, 2.35 and 2.5 Å, and to H within 2.45, 2.2 and 2.25, and H to O within 1.3.", "film's_making": "The film is modelled by 8 cubic, periodic and stoichiometric cells of 168 atoms, with no surface and no hydrogen of their own. A learned potential cooled each from a melt, at 10 K/ps from 1,900 to 700 K, at no pressure. r²SCAN relaxed the cells to zero pressure, though a cube keeps a shear stress of about 1 GPa, and aged them: it put a vacancy (neutral, and +2) or a proton at each O, or a hydride beside each metal atom, relaxed, undid that and relaxed again, and kept any form that was over 0.04 eV lower with no O–O or metal–metal bond. A wider search can still find lower ones. A sputtered or ALD film isn't made so, and its structure may differ.", "known_errors": "Against PySCF's r²SCAN with all electrons in 11 small molecules, the gradients at In, Ga and Zn were on average 10 to 12% too small with the usual potentials, and 2 to 4% with semicore ones, which free the next s and p shells. With either they were about 4% too small at O, and 3% too large at H. In four cells of amorphous InGaZnO₄, semicore potentials raised In's by 10%, Ga's by 9% and Zn's by 4%. No value here is corrected for that. In five defects' cells with the usual potentials, a cutoff of 600 eV or four k-points moved an element's in r²SCAN by under 1% on average. No larger cell was tried, and no second code has repeated a film.", "lab_check": "Against seven measured couplings of Zn, Ga and O in crystalline oxides and hydroxides, r²SCAN's median miss was 20%, which misses our bar of 15%, LAK's 20% and HSE06's 18%. r²SCAN's were 20 to 26% too small at three Ga, 43% at the one Zn, and up to 17% too large at three O. With semicore potentials, which we tried afterwards, its median miss was 18%. We found none at In or H, or in a film.", "series": "Quadrupole couplings: added H atoms in amorphous InGaZnO₄", "cell": {"name": "cell 7, site 117", "atoms_with_no_defect": "In24 Ga24 Zn24 O96", "side_Å": 12.85, "film's_density_g/cm³": 5.84}, "charge": "−1", "hydrogen_is": "a hydroxyl", "atoms_within_4_Å_of_the_defect_or_described_below,_by_their_numbers_in_this_cell,_xyz_in_Å": "H 168: 0.00 0.00 0.00; O 127: -0.37 -0.92 0.00; O 117: 0.75 1.40 -0.01; Zn 69: 0.25 -1.31 -1.78; Ga 42: 0.57 1.19 1.81; Ga 44: 0.07 -2.14 1.47; O 79: 0.84 -0.53 2.51; Zn 68: 2.44 1.03 -1.00; O 155: 2.15 -0.92 -1.73; O 89: -1.12 -0.39 -2.80; In 2: -0.34 2.94 -0.99; O 96: -2.41 2.01 -0.45; O 103: -1.09 1.78 2.40; In 6: -2.80 0.11 -1.52; O 109: -1.65 -1.61 2.31; O 118: 1.67 -2.83 0.74; In 8: -2.92 -2.04 0.48; O 135: -1.25 -3.35 0.41; Ga 46: 2.64 -2.40 -0.72; O 134: 0.33 2.34 -2.82; O 88: 1.83 2.23 2.56; In 12: -1.94 0.10 3.40; O 161: 0.02 -3.06 -2.56", "about_this_form": ["Its H is bonded as at charge +1, and metals nearby trap the two further electrons. Except in Ga-rich films with no In, such forms nearly always lie over their site's form at +1 in HSE06, even with the Fermi level at the conduction edge.", "The film doesn't go back once this defect is undone, so its changes include a lasting rearrangement."], "nuclei": [{"nucleus": "²H of atom 168", "is": "a hydroxyl's H", "neighbours_(and_how_many_O_each_metal_has)": "nearest O at 0.992 and 1.58 Å; its O has Zn at 1.93 Å (4 O), Ga at 1.96 Å (6 O)", "C_Q_MHz": {"r²SCAN": 0.203, "LAK": 0.2, "HSE06": 0.203}, "η": {"r²SCAN": 0.13, "LAK": 0.14, "HSE06": 0.13}}, {"nucleus": "¹⁷O of atom 127", "is": "a hydroxyl's O", "neighbours_(and_how_many_O_each_metal_has)": "Zn at 1.93 Å (4 O), Ga at 1.96 Å (6 O); H at 0.992 Å", "from_the_defect_Å": 0.99, "in_the_perfect_film": "In at 2.07 Å (5 O), In at 2.09 Å (5 O), In at 2.26 Å (5 O)", "moved_from_there_Å": 3.11, "in_the_perfect_film_in_r²SCAN": {"C_Q_MHz": 5.36, "η": 0.43}, "C_Q_MHz": {"r²SCAN": -4.52, "LAK": -4.78, "HSE06": -4.61}, "η": {"r²SCAN": 0.94, "LAK": 0.83, "HSE06": 0.95}}, {"nucleus": "¹¹⁵In of atom 8", "is": "a metal with a share of the trapped electrons", "neighbours": "O at 2.11, 2.13, 2.27 and 2.56 Å; nearest metal In at 2.94 Å", "from_the_defect_Å": 3.6, "in_the_perfect_film": "O at 2.09, 2.09, 2.19, 2.20 and 2.24 Å; nearest metal Zn at 3.11 Å", "moved_from_there_Å": 0.27, "s_electrons_gained_in_r²SCAN": 0.13, "in_the_perfect_film_in_r²SCAN": {"C_Q_MHz": -156, "η": 0.44}, "C_Q_MHz": {"r²SCAN": 319, "LAK": 325, "HSE06": 338}, "η": {"r²SCAN": 0.37, "LAK": 0.45, "HSE06": 0.39}}, {"nucleus": "¹¹⁵In of atom 6", "is": "a metal with a share of the trapped electrons", "neighbours": "O at 2.17, 2.18, 2.22 and 2.25 Å; nearest metal In at 2.94 Å", "from_the_defect_Å": 3.19, "in_the_perfect_film": "O at 2.07, 2.11, 2.12, 2.14 and 2.18 Å; nearest metal Zn at 3.18 Å", "moved_from_there_Å": 0.41, "s_electrons_gained_in_r²SCAN": 0.08, "in_the_perfect_film_in_r²SCAN": {"C_Q_MHz": 171, "η": 0.71}, "C_Q_MHz": {"r²SCAN": 240, "LAK": 244, "HSE06": 252}, "η": {"r²SCAN": 0.4, "LAK": 0.47, "HSE06": 0.42}}], "other_atoms_within_4_Å": {"columns": "the atom (and its neighbours), its distance from the defect in Å, C_Q in MHz in the perfect film in r²SCAN, the same here in r²SCAN, LAK and HSE06, and η here in r²SCAN", "rows": ["O 117 (InGaZn) 1.58 3.44 4.10 3.84 4.28 0.65", "Zn 69 (4 O) 2.23 17.4 18.3 18.5 18.5 0.30", "Ga 42 (4 O) 2.24 8.9 6.7 6.7 6.9 0.18", "Ga 44 (6 O, was 5 O) 2.60 -15.5 -13.6 -13.8 14.0 1.00", "O 79 (Ga3) 2.70 6.16 5.47 5.11 5.68 0.35", "Zn 68 (4 O) 2.83 28.4 28.8 29.4 29.1 0.46", "O 155 (GaZn3) 2.91 2.15 -1.91 -1.80 -2.04 0.55", "O 89 (In2Zn2) 3.04 1.84 1.61 1.55 1.69 0.48", "In 2 (6 O, was 5 O) 3.12 -288 -340 -338 -362 0.72", "O 96 (In3Zn) 3.17 -2.98 3.98 3.78 4.11 0.91", "O 103 (In2Ga) 3.18 4.72 5.30 4.94 5.55 0.25", "O 109 (In2GaZn) 3.26 -3.20 -3.26 -3.08 -3.43 0.47", "O 118 (InGa2) 3.37 4.97 4.81 4.45 5.06 0.59", "O 135 (In2GaZn) 3.60 -2.44 3.19 2.98 3.34 0.31", "Ga 46 (4 O) 3.64 -4.8 6.7 6.8 7.1 0.63", "O 134 (InZn2) 3.68 5.78 6.03 5.73 6.21 0.57", "O 88 (Ga2Zn) 3.86 4.67 4.74 4.38 4.95 0.44", "In 12 (5 O) 3.91 -171 -195 -193 -206 0.51", "O 161 (In2GaZn) 3.99 -2.62 3.44 3.23 3.52 0.63"]}, "run_times": ["r²SCAN ground state, with core levels and field gradients, in VASP, 2 runs (168 to 169 atoms): 541 to 693 s each on 16 vCPUs (AMD EPYC).", "LAK ground state, with core levels and field gradients, in VASP (169 atoms): 810 s on 16 vCPUs (Intel Xeon).", "HSE06 ground state, with core levels and field gradients, in VASP (169 atoms): 3,271 s on 16 vCPUs (AMD EPYC)."]}